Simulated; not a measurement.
{"series": "Capture at the levels of C_O–Cl_O in β-Ga₂O₃", "what_changes": "the charge", "about": "These values are gathered from the members' own records, and the series may have further members that aren't given here. A pair of members is compared in the methods that have both. The methods disagree on it if two put it in opposite orders, each by more than any stated margin, and it's otherwise too close to tell if one is within that margin. Signs are counted likewise. A percentage is null where the mean size is within the margin. Agreement between methods doesn't show that they're right.", "quantities": [{"quantity": "the level above the valence band, in eV", "methods_and_checks": ["DFT, in supercells of 120 to 224 sites, with the screened hybrid HSE06, r²SCAN with 1/ε∞ of exact exchange (DD-r²SCAN), the middle-range hybrid HISS and plain r²SCAN. Each has its own band edges and its own curves, along the line between the two charges' minima. A small v is a vacancy. HSE06's levels passed their lab check, missing 55 measured ones, mostly in Si, Ge and GaN, by 0.13 eV on average (10% of the gap), while HISS's and r²SCAN's failed it. HSE06's differences within a host missed by 0.14 eV, nearly their own mean size, its only three in oxides were about 0.4 eV too shallow, and no gate oxide or silicon nitride was checked."], "members": [{"member": "(+2/+1)", "note": "It lies on site 1 of O's 3 kinds (3 Ga at a mean 1.91 Å in the crystal) and site 3 of O's 3 kinds (3 Ga at a mean 1.87 Å in the crystal). +2 is never the stable charge. Its own record has further notes.", "HSE06": 1.67, "DD-r²SCAN": 2.44, "HISS": 2.3, "r²SCAN": 0.88}, {"member": "(0/-1)", "note": "It lies on site 1 of O's 3 kinds (3 Ga at a mean 1.91 Å in the crystal) and site 2 of O's 3 kinds (4 Ga at a mean 2.01 Å in the crystal). 0 is never the stable charge.", "HSE06": 2.73, "DD-r²SCAN": 3.53, "HISS": 3.38, "r²SCAN": 1.98}], "agreement": {"margin": 0.03, "all methods": {"on_each_member's_sign": {"disagree": 0}, "on_each_pair's_order": {"disagree": 0}}, "DD-r²SCAN against HSE06": {"on_each_member's_sign": {"disagree": 0}, "on_each_pair's_order": {"disagree": 0}, "mean_difference": 0.785, "mean_absolute_difference_as_percent_of_the_mean_size": 35.7, "mean_absolute_difference_in_changes_between_members_as_percent_of_their_mean_size": 2.8}, "HISS against HSE06": {"on_each_member's_sign": {"disagree": 0}, "on_each_pair's_order": {"disagree": 0}, "mean_difference": 0.64, "mean_absolute_difference_as_percent_of_the_mean_size": 29.1, "mean_absolute_difference_in_changes_between_members_as_percent_of_their_mean_size": 1.9}, "r²SCAN against HSE06": {"on_each_member's_sign": {"disagree": 0}, "on_each_pair's_order": {"disagree": 0}, "mean_difference": -0.77, "mean_absolute_difference_as_percent_of_the_mean_size": 35.0, "mean_absolute_difference_in_changes_between_members_as_percent_of_their_mean_size": 3.8}}}, {"quantity": "the mean of the two charges' relaxation energies, in eV", "methods_and_checks": ["DFT, in supercells of 120 to 224 sites, with the screened hybrid HSE06, r²SCAN with 1/ε∞ of exact exchange (DD-r²SCAN), the middle-range hybrid HISS and plain r²SCAN. Each has its own band edges and its own curves, along the line between the two charges' minima. A small v is a vacancy. These missed their lab check: 20 in HSE06, mostly in GaN, were too large by 0.17 eV on average (53% of their mean), as an offset and not a factor, though changes within a host were good to 28%."], "members": [{"member": "(+2/+1)", "note": "It lies on site 1 of O's 3 kinds (3 Ga at a mean 1.91 Å in the crystal) and site 3 of O's 3 kinds (3 Ga at a mean 1.87 Å in the crystal). +2 is never the stable charge. Its own record has further notes.", "HSE06": 1.37, "DD-r²SCAN": 1.51, "HISS": 1.56, "r²SCAN": 1.23}, {"member": "(0/-1)", "note": "It lies on site 1 of O's 3 kinds (3 Ga at a mean 1.91 Å in the crystal) and site 2 of O's 3 kinds (4 Ga at a mean 2.01 Å in the crystal). 0 is never the stable charge.", "HSE06": 1.18, "DD-r²SCAN": 1.3, "HISS": 1.37, "r²SCAN": 1.07}], "agreement": {"margin": 0.03, "all methods": {"on_each_member's_sign": {"disagree": 0}, "on_each_pair's_order": {"disagree": 0}}, "DD-r²SCAN against HSE06": {"on_each_member's_sign": {"disagree": 0}, "on_each_pair's_order": {"disagree": 0}, "mean_difference": 0.13, "mean_absolute_difference_as_percent_of_the_mean_size": 10.2, "mean_absolute_difference_in_changes_between_members_as_percent_of_their_mean_size": 10.5}, "HISS against HSE06": {"on_each_member's_sign": {"disagree": 0}, "on_each_pair's_order": {"disagree": 0}, "mean_absolute_difference_as_percent_of_the_mean_size": 14.9, "mean_absolute_difference_in_changes_between_members_as_percent_of_their_mean_size": 0.0}, "r²SCAN against HSE06": {"on_each_member's_sign": {"disagree": 0}, "on_each_pair's_order": {"disagree": 0}, "mean_difference": -0.125, "mean_absolute_difference_as_percent_of_the_mean_size": 9.8, "mean_absolute_difference_in_changes_between_members_as_percent_of_their_mean_size": 15.8}}}, {"quantity": "the classical barrier to capturing an electron, in eV, where the level is in the gap and the curves give one under 2.5", "methods_and_checks": ["DFT, in supercells of 120 to 224 sites, with the screened hybrid HSE06, r²SCAN with 1/ε∞ of exact exchange (DD-r²SCAN), the middle-range hybrid HISS and plain r²SCAN. Each has its own band edges and its own curves, along the line between the two charges' minima. A small v is a vacancy. These missed their lab check: half of 16 in HSE06 were 0.12 to 2.3 eV where the measured activation energy is under 0.09, so a high one doesn't show that the real capture is slow."], "members": [{"member": "(+2/+1)", "note": "It lies on site 1 of O's 3 kinds (3 Ga at a mean 1.91 Å in the crystal) and site 3 of O's 3 kinds (3 Ga at a mean 1.87 Å in the crystal). +2 is never the stable charge. Its own record has further notes."}, {"member": "(0/-1)", "note": "It lies on site 1 of O's 3 kinds (3 Ga at a mean 1.91 Å in the crystal) and site 2 of O's 3 kinds (4 Ga at a mean 2.01 Å in the crystal). 0 is never the stable charge.", "HSE06": 0.01, "DD-r²SCAN": 0.08, "HISS": 0.06, "r²SCAN": 0.0}]}, {"quantity": "the classical barrier to capturing a hole, in eV, where the level is in the gap and the curves give one under 2.5", "methods_and_checks": ["DFT, in supercells of 120 to 224 sites, with the screened hybrid HSE06, r²SCAN with 1/ε∞ of exact exchange (DD-r²SCAN), the middle-range hybrid HISS and plain r²SCAN. Each has its own band edges and its own curves, along the line between the two charges' minima. A small v is a vacancy. These missed their lab check: half of 16 in HSE06 were 0.12 to 2.3 eV where the measured activation energy is under 0.09, so a high one doesn't show that the real capture is slow."], "members": [{"member": "(+2/+1)", "note": "It lies on site 1 of O's 3 kinds (3 Ga at a mean 1.91 Å in the crystal) and site 3 of O's 3 kinds (3 Ga at a mean 1.87 Å in the crystal). +2 is never the stable charge. Its own record has further notes. DD-r²SCAN's rests on an extended curve.", "HSE06": 0.05, "r²SCAN": 0.01}, {"member": "(0/-1)", "note": "It lies on site 1 of O's 3 kinds (3 Ga at a mean 1.91 Å in the crystal) and site 2 of O's 3 kinds (4 Ga at a mean 2.01 Å in the crystal). 0 is never the stable charge. HSE06's, DD-r²SCAN's, HISS's and r²SCAN's rest on an extended curve."}]}]}